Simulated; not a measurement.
{"material": "amorphous Ba₀.₇Ta₀.₃O₁.₄₅ on Si₃Ge", "family": "amorphous insulators on silicon, germanium and other cubic channels", "design": {"channel": "Si3Ge", "host": "Ba", "guest": "Ta", "share": 0.3, "nitrogen": 0}, "what": "one periodic stack of amorphous Ba₀.₇Ta₀.₃O₁.₄₅ and Si₃Ge(001), with two interfaces", "formula": "Ba28Ta12Ge24O74Si64", "method": "A stack is periodic, with two abrupt interfaces on Si₃Ge(001), and has no native oxide, interlayer, hydrogen or fixed charge. The insulator has just enough extra anions to take the electrons of the faces' cut bonds. The channel is an unstrained, ordered cell of eight atoms, and not a random alloy. The insulator was melted and quenched between the faces by the learned potential PET-MAD, with every mass set to 25 u, under restraints that keep the channel whole, its back bonds free of anions, the anions apart and the film unpolarised. Then r²SCAN relaxed it for up to about eight steps at one k-point, with the channel's inner planes held, and lined up the two sides by the potentials at their atoms. The insulator's edges are medians over 6 cells of the glass alone, which PET-MAD quenched and r²SCAN relaxed. They are from PBE0 with 1/ε∞ of exact exchange, in one snapshot of PET-MAD's zero-point and 300 K vibrations. The channel's edges are HSE06's at r²SCAN's lattice, with the valence edge raised as spin–orbit coupling raises r²SCAN's. The code is our DFT code, but for the channel's lattice and spin–orbit shift and the glass's ε∞, which are VASP's.", "check_against_measurements": {"summary": "This method failed its check, against internal photoemission from one group on 12 channels and photoemission from seven groups on silicon. Between channels, a change in the insulator's conduction edge over the channel's valence edge was 0.68 eV off (root mean square), where 0.5 was allowed and predicting no change gives 0.70. A change of insulator was 0.69 eV off for electrons, against 0.64, and 0.87 for holes, against 0.92. Without silica, both were about twice as far off as predicting no change. Against internal photoemission, the conduction edges of insulators other than silica lay 0.5 eV too low on silicon, on average, and 0.5 eV too high on germanium. Barriers for holes were 0.7 eV too high on average, and Al₂O₃'s and HfO₂'s on silicon 0.9 to 2.3 eV too high. Nine of the alloy channels weren't compared, SiGe among them. The channel's gap, which the barrier for electrons subtracts, is unchecked, as are the density, the permittivity and the bonds.", "properties": {}}, "caveats": ["The potential feels no long-range field, and it sets where the ions near the interface end up, and so the interface's dipole. Melting eight pairs again in r²SCAN moved their mean barriers by up to 0.7 eV, and the standard errors leave that out.", "A stack has a gap if r²SCAN gives it over 0.3 eV at its one k-point. The others are averaged in, and the mean is unsound if they are the majority.", "By our own rule, a cell is partly crystallised if its cations' strongest Bragg peak is over half a perfect crystal's. Glassy ones have 0.15 to 0.4 of it, and some lie between.", "The hybrid's gaps of these glasses can miss those of real films by about 2 eV either way. Silica's is 9.9 eV against a measured 8.9 (Afanas'ev and Stesmans, 2000)."], "this_stack": {"electron_barrier_ev": 1.93, "hole_barrier_ev": 2.265, "r2scan_gap_at_one_k_point_ev": 0.403}, "mean_of_all_stacks": {"electron_barrier_ev": 1.766, "hole_barrier_ev": 2.428, "percent_with_a_gap": 80.0}, "partly_crystallised": false, "strongest_bragg_peak_of_the_cations": 0.2, "mean_atom_of_the_channel_faces": {"bonds_to_insulator_anions": 1.938, "bonds_to_insulator_cations": 0.0, "bonds_along_the_face": 0.0, "share_with_under_four_bonds": 0.062}, "largest_force_left_ev_angstrom": 0.138, "quench_ps": 13.8, "structure_from_learned_potential": {"lattice_angstrom": [[10.99, 0.0, 0.0], [0.0, 10.99, 0.0], [0.0, 0.0, 35.237]], "sites_fractional": [["Si", 0.0115, 0.0283, 0.3903], ["Si", 0.2354, 0.2187, 0.3934], ["Si", 0.9699, 0.478, 0.3935], ["Si", 0.2853, 0.7669, 0.3922], ["Si", 0.4827, 0.9832, 0.3926], ["Si", 0.7673, 0.2619, 0.393], ["Si", 0.5186, 0.5196, 0.3895], ["Si", 0.7357, 0.7147, 0.3908], ["Ge", 0.1251, 0.3713, 0.3559], ["Si", 0.3757, 0.1206, 0.3518], ["Ge", 0.1246, 0.8712, 0.355], ["Si", 0.3835, 0.6303, 0.3502], ["Ge", 0.6239, 0.3695, 0.3521], ["Si", 0.8762, 0.1339, 0.3501], ["Ge", 0.6266, 0.8697, 0.3545], ["Si", 0.8766, 0.6181, 0.3502], ["Si", 0.0033, 0.2538, 0.312], ["Ge", 0.2481, 0.9976, 0.3124], ["Si", 0.0005, 0.7493, 0.3133], ["Ge", 0.2499, 0.5006, 0.314], ["Si", 0.4972, 0.247, 0.3127], ["Ge", 0.7503, 0.9998, 0.3135], ["Si", 0.5038, 0.7529, 0.3113], ["Ge", 0.7485, 0.4973, 0.3111], ["Si", 0.1236, 0.1264, 0.2729], ["Si", 0.3764, 0.3736, 0.2729], ["Si", 0.1236, 0.6264, 0.2729], ["Si", 0.3764, 0.8736, 0.2729], ["Si", 0.6236, 0.1264, 0.2729], ["Si", 0.8764, 0.3736, 0.2729], ["Si", 0.6236, 0.6264, 0.2729], ["Si", 0.8764, 0.8736, 0.2729], ["Si", 0.9986, 0.0014, 0.2348], ["Si", 0.2514, 0.2486, 0.2348], ["Si", 0.9986, 0.5014, 0.2348], ["Si", 0.2514, 0.7486, 0.2348], ["Si", 0.4986, 0.0014, 0.2348], ["Si", 0.7514, 0.2486, 0.2348], ["Si", 0.4986, 0.5014, 0.2348], ["Si", 0.7514, 0.7486, 0.2348], ["Ge", 0.1236, 0.3736, 0.1958], ["Si", 0.3764, 0.1264, 0.1958], ["Ge", 0.1236, 0.8736, 0.1958], ["Si", 0.3764, 0.6264, 0.1958], ["Ge", 0.6236, 0.3736, 0.1958], ["Si", 0.8764, 0.1264, 0.1958], ["Ge", 0.6236, 0.8736, 0.1958], ["Si", 0.8764, 0.6264, 0.1958], ["Si", 0.9986, 0.2486, 0.1559], ["Ge", 0.2514, 0.0014, 0.1559], ["Si", 0.9986, 0.7486, 0.1559], ["Ge", 0.2514, 0.5014, 0.1559], ["Si", 0.4986, 0.2486, 0.1559], ["Ge", 0.7514, 0.0014, 0.1559], ["Si", 0.4986, 0.7486, 0.1559], ["Ge", 0.7514, 0.5014, 0.1559], ["Si", 0.1236, 0.1264, 0.117], ["Si", 0.3764, 0.3736, 0.117], ["Si", 0.1236, 0.6264, 0.117], ["Si", 0.3764, 0.8736, 0.117], ["Si", 0.6236, 0.1264, 0.117], ["Si", 0.8764, 0.3736, 0.117], ["Si", 0.6236, 0.6264, 0.117], ["Si", 0.8764, 0.8736, 0.117], ["Si", 0.9976, 0.0021, 0.0765], ["Si", 0.2505, 0.2484, 0.0766], ["Si", 0.9985, 0.5027, 0.0766], ["Si", 0.2439, 0.7533, 0.0806], ["Si", 0.4992, 0.0014, 0.079], ["Si", 0.7539, 0.2476, 0.0805], ["Si", 0.4996, 0.4999, 0.0798], ["Si", 0.7526, 0.7494, 0.0764], ["Ge", 0.1244, 0.3748, 0.0362], ["Si", 0.3795, 0.1233, 0.0385], ["Ge", 0.1169, 0.8649, 0.0377], ["Si", 0.3715, 0.629, 0.0455], ["Ge", 0.6251, 0.3685, 0.0431], ["Si", 0.8739, 0.1346, 0.0385], ["Ge", 0.6221, 0.8771, 0.0389], ["Si", 0.8758, 0.6264, 0.0347], ["Si", 0.9756, 0.2753, 0.9981], ["Ge", 0.2761, 0.9657, 0.0008], ["Si", 0.0207, 0.7233, 0.9936], ["Ge", 0.2505, 0.5258, 0.9985], ["Si", 0.5175, 0.2405, 0.0021], ["Ge", 0.7247, 0.0307, 0.9985], ["Si", 0.4815, 0.7519, 0.0057], ["Ge", 0.7527, 0.4754, 0.9975], ["O", 0.0094, 0.54, 0.4325], ["O", 0.7791, 0.8607, 0.8674], ["Ba", 0.5229, 0.3812, 0.5654], ["O", 0.5068, 0.6266, 0.9038], ["Ta", 0.5036, 0.4988, 0.9376], ["O", 0.6357, 0.4038, 0.506], ["O", 0.1888, 0.5196, 0.7943], ["Ba", 0.6422, 0.0435, 0.7474], ["O", 0.8681, 0.3726, 0.4039], ["O", 0.3598, 0.1459, 0.7101], ["Ta", 0.0603, 0.5723, 0.8251], ["O", 0.2924, 0.2616, 0.4324], ["O", 0.8094, 0.1446, 0.8556], ["O", 0.2414, 0.8926, 0.7163], ["Ba", 0.2958, 0.985, 0.5677], ["O", 0.8263, 0.1706, 0.7165], ["O", 0.9377, 0.8472, 0.5145], ["O", 0.9467, 0.6063, 0.5558], ["O", 0.5123, 0.8938, 0.7938], ["Ba", 0.084, 0.8343, 0.6566], ["Ba", 0.7196, 0.9403, 0.4709], ["O", 0.8382, 0.5046, 0.7485], ["O", 0.5019, 0.62, 0.6884], ["O", 0.4839, 0.3875, 0.8979], ["Ba", 0.2482, 0.5999, 0.5752], ["O", 0.6307, 0.6127, 0.4013], ["Ba", 0.604, 0.4346, 0.7387], ["O", 0.7821, 0.9769, 0.9562], ["O", 0.8612, 0.8308, 0.5998], ["Ba", 0.6565, 0.7643, 0.6527], ["O", 0.0838, 0.1611, 0.7947], ["Ta", 0.5594, 0.7585, 0.558], ["O", 0.7831, 0.0983, 0.5169], ["O", 0.5041, 0.9138, 0.6965], ["Ba", 0.8795, 0.2834, 0.7834], ["O", 0.6568, 0.7542, 0.5149], ["Ba", 0.7267, 0.7645, 0.9329], ["O", 0.6375, 0.2531, 0.7806], ["O", 0.292, 0.0027, 0.6422], ["Ba", 0.5908, 0.2305, 0.8483], ["O", 0.4576, 0.4667, 0.4265], ["O", 0.968, 0.7797, 0.9554], ["O", 0.0287, 0.3096, 0.6736], ["Ba", 0.7733, 0.5564, 0.4889], ["O", 0.0369, 0.22, 0.9611], ["Ba", 0.98, 0.1615, 0.4861], ["O", 0.1109, 0.1955, 0.8824], ["Ta", 0.9604, 0.7736, 0.5612], ["O", 0.2478, 0.6547, 0.651], ["Ta", 0.8542, 0.9883, 0.842], ["Ta", 0.3967, 0.9318, 0.8334], ["Ba", 0.4026, 0.7317, 0.7523], ["O", 0.9513, 0.4466, 0.8351], ["O", 0.8462, 0.6071, 0.667], ["O", 0.8122, 0.2445, 0.6306], ["Ta", 0.8719, 0.6408, 0.7181], ["O", 0.3938, 0.7632, 0.5474], ["O", 0.1182, 0.8027, 0.579], ["Ba", 0.0237, 0.7728, 0.4495], ["O", 0.6803, 0.4852, 0.9515], ["O", 0.2696, 0.9903, 0.8005], ["Ba", 0.7772, 0.0507, 0.5818], ["O", 0.9485, 0.9873, 0.4292], ["O", 0.5415, 0.0406, 0.4295], ["O", 0.5909, 0.6265, 0.5892], ["O", 0.3849, 0.845, 0.9844], ["O", 0.7969, 0.7495, 0.4303], ["Ba", 0.2635, 0.7635, 0.9147], ["Ba", 0.3874, 0.5336, 0.8432], ["O", 0.1327, 0.6313, 0.9816], ["Ta", 0.9099, 0.1901, 0.6709], ["O", 0.1431, 0.1312, 0.5377], ["O", 0.3892, 0.4535, 0.6248], ["O", 0.2279, 0.9991, 0.9548], ["O", 0.364, 0.7713, 0.8472], ["O", 0.3211, 0.4169, 0.5286], ["Ba", 0.2478, 0.2554, 0.6446], ["O", 0.0226, 0.9789, 0.8473], ["Ba", 0.5296, 0.2691, 0.4588], ["O", 0.3159, 0.4344, 0.704], ["Ba", 0.0074, 0.0147, 0.9293], ["O", 0.0972, 0.3505, 0.5057], ["O", 0.2597, 0.9922, 0.8727], ["Ba", 0.253, 0.2926, 0.7626], ["O", 0.822, 0.9632, 0.7911], ["Ta", 0.3644, 0.5452, 0.6677], ["O", 0.304, 0.2255, 0.8332], ["O", 0.0179, 0.7241, 0.7203], ["Ba", 0.0623, 0.9019, 0.7699], ["Ba", 0.714, 0.7215, 0.8052], ["O", 0.6079, 0.1394, 0.9826], ["O", 0.5887, 0.896, 0.5875], ["Ba", 0.2377, 0.4757, 0.4594], ["Ta", 0.1747, 0.1139, 0.8393], ["O", 0.4593, 0.331, 0.9715], ["O", 0.8791, 0.3788, 0.982], ["O", 0.1218, 0.1236, 0.4023], ["O", 0.9762, 0.7074, 0.807], ["Ta", 0.3531, 0.989, 0.6912], ["O", 0.5491, 0.6601, 0.9774], ["O", 0.5312, 0.5754, 0.7879], ["O", 0.3407, 0.2172, 0.5743], ["O", 0.1352, 0.5915, 0.8723], ["Ba", 0.9221, 0.452, 0.6147], ["Ba", 0.3495, 0.1644, 0.9163], ["O", 0.2372, 0.7041, 0.4298], ["O", 0.3318, 0.5301, 0.9539], ["O", 0.7494, 0.751, 0.7292], ["O", 0.4963, 0.0302, 0.8641], ["Ta", 0.2007, 0.2955, 0.5462], ["Ba", 0.0028, 0.3819, 0.905], ["O", 0.1302, 0.3713, 0.5888], ["O", 0.379, 0.8791, 0.4022], ["O", 0.9817, 0.0469, 0.6558]]}, "structure_after_r2scan": {"lattice_angstrom": [[10.99, 0.0, 0.0], [0.0, 10.99, 0.0], [0.0, 0.0, 35.237]], "sites_fractional": [["Si", 0.0102, 0.0322, 0.3912], ["Si", 0.2343, 0.2229, 0.3932], ["Si", 0.9707, 0.4818, 0.3935], ["Si", 0.2847, 0.7683, 0.3921], ["Si", 0.4814, 0.9855, 0.3926], ["Si", 0.7677, 0.2636, 0.3979], ["Si", 0.5207, 0.5201, 0.3904], ["Si", 0.7372, 0.7173, 0.3897], ["Ge", 0.1237, 0.3742, 0.3548], ["Si", 0.3756, 0.1241, 0.3514], ["Ge", 0.1221, 0.873, 0.3548], ["Si", 0.3825, 0.6289, 0.3504], ["Ge", 0.6272, 0.3662, 0.3528], ["Si", 0.8716, 0.138, 0.3512], ["Ge", 0.6274, 0.8733, 0.3538], ["Si", 0.8769, 0.6187, 0.3491], ["Si", 0.0015, 0.2523, 0.3125], ["Ge", 0.2486, 0.9987, 0.3129], ["Si", 0.0007, 0.7498, 0.3129], ["Ge", 0.2508, 0.5011, 0.3136], ["Si", 0.4986, 0.2486, 0.3126], ["Ge", 0.7525, 0.0023, 0.3132], ["Si", 0.5035, 0.7526, 0.3121], ["Ge", 0.7472, 0.4961, 0.3115], ["Si", 0.1236, 0.1264, 0.2729], ["Si", 0.3764, 0.3736, 0.2729], ["Si", 0.1236, 0.6264, 0.2729], ["Si", 0.3764, 0.8736, 0.2729], ["Si", 0.6236, 0.1264, 0.2729], ["Si", 0.8764, 0.3736, 0.2729], ["Si", 0.6236, 0.6264, 0.2729], ["Si", 0.8764, 0.8736, 0.2729], ["Si", 0.9986, 0.0014, 0.2348], ["Si", 0.2514, 0.2486, 0.2348], ["Si", 0.9986, 0.5014, 0.2348], ["Si", 0.2514, 0.7486, 0.2348], ["Si", 0.4986, 0.0014, 0.2348], ["Si", 0.7514, 0.2486, 0.2348], ["Si", 0.4986, 0.5014, 0.2348], ["Si", 0.7514, 0.7486, 0.2348], ["Ge", 0.1236, 0.3736, 0.1958], ["Si", 0.3764, 0.1264, 0.1958], ["Ge", 0.1236, 0.8736, 0.1958], ["Si", 0.3764, 0.6264, 0.1958], ["Ge", 0.6236, 0.3736, 0.1958], ["Si", 0.8764, 0.1264, 0.1958], ["Ge", 0.6236, 0.8736, 0.1958], ["Si", 0.8764, 0.6264, 0.1958], ["Si", 0.9986, 0.2486, 0.1559], ["Ge", 0.2514, 0.0014, 0.1559], ["Si", 0.9986, 0.7486, 0.1559], ["Ge", 0.2514, 0.5014, 0.1559], ["Si", 0.4986, 0.2486, 0.1559], ["Ge", 0.7514, 0.0014, 0.1559], ["Si", 0.4986, 0.7486, 0.1559], ["Ge", 0.7514, 0.5014, 0.1559], ["Si", 0.1236, 0.1264, 0.117], ["Si", 0.3764, 0.3736, 0.117], ["Si", 0.1236, 0.6264, 0.117], ["Si", 0.3764, 0.8736, 0.117], ["Si", 0.6236, 0.1264, 0.117], ["Si", 0.8764, 0.3736, 0.117], ["Si", 0.6236, 0.6264, 0.117], ["Si", 0.8764, 0.8736, 0.117], ["Si", 0.9983, 0.001, 0.0769], ["Si", 0.251, 0.248, 0.077], ["Si", 0.9998, 0.5016, 0.0768], ["Si", 0.2433, 0.7534, 0.0808], ["Si", 0.5, 0.0011, 0.0789], ["Si", 0.7537, 0.2481, 0.0807], ["Si", 0.5, 0.4995, 0.0803], ["Si", 0.7532, 0.7493, 0.0767], ["Ge", 0.1269, 0.3747, 0.0365], ["Si", 0.379, 0.1235, 0.0385], ["Ge", 0.1168, 0.8649, 0.0374], ["Si", 0.3732, 0.6301, 0.0466], ["Ge", 0.6249, 0.3697, 0.0432], ["Si", 0.8753, 0.1336, 0.0394], ["Ge", 0.6255, 0.8781, 0.0389], ["Si", 0.876, 0.6253, 0.0353], ["Si", 0.9778, 0.2721, 0.9993], ["Ge", 0.277, 0.9649, 0.0011], ["Si", 0.0186, 0.7224, 0.9941], ["Ge", 0.2501, 0.5298, 0.0004], ["Si", 0.519, 0.2398, 0.0028], ["Ge", 0.7287, 0.0328, 0.9988], ["Si", 0.4838, 0.7522, 0.007], ["Ge", 0.756, 0.4742, 0.9985], ["O", 0.0163, 0.5459, 0.4313], ["O", 0.7783, 0.8627, 0.8655], ["Ba", 0.5135, 0.3842, 0.5685], ["O", 0.4988, 0.6306, 0.9062], ["Ta", 0.5051, 0.4982, 0.9391], ["O", 0.6264, 0.3919, 0.5089], ["O", 0.2015, 0.5018, 0.7991], ["Ba", 0.6324, 0.0526, 0.7473], ["O", 0.8706, 0.3767, 0.4049], ["O", 0.3425, 0.1312, 0.7053], ["Ta", 0.0826, 0.5686, 0.8298], ["O", 0.2898, 0.2682, 0.4321], ["O", 0.7758, 0.139, 0.8313], ["O", 0.2483, 0.8742, 0.7169], ["Ba", 0.2831, 0.9946, 0.5655], ["O", 0.7917, 0.2142, 0.719], ["O", 0.9059, 0.8105, 0.5127], ["O", 0.8662, 0.5846, 0.5563], ["O", 0.5028, 0.9331, 0.7956], ["Ba", 0.0626, 0.8355, 0.6546], ["Ba", 0.7184, 0.9394, 0.4697], ["O", 0.8414, 0.5199, 0.7499], ["O", 0.4837, 0.6023, 0.6903], ["O", 0.4923, 0.3915, 0.8984], ["Ba", 0.2462, 0.602, 0.5777], ["O", 0.6315, 0.6166, 0.3998], ["Ba", 0.6113, 0.4287, 0.7358], ["O", 0.7852, 0.9835, 0.9556], ["O", 0.8052, 0.8244, 0.5954], ["Ba", 0.6269, 0.7526, 0.6465], ["O", 0.0941, 0.1851, 0.7942], ["Ta", 0.5132, 0.7684, 0.5499], ["O", 0.7821, 0.0905, 0.518], ["O", 0.5024, 0.9143, 0.69], ["Ba", 0.9047, 0.3023, 0.7847], ["O", 0.6209, 0.7539, 0.5096], ["Ba", 0.7207, 0.7761, 0.933], ["O", 0.5445, 0.2537, 0.7741], ["O", 0.2627, 0.9858, 0.6406], ["Ba", 0.5628, 0.2258, 0.8442], ["O", 0.4668, 0.4702, 0.429], ["O", 0.9624, 0.7767, 0.9559], ["O", 0.0021, 0.281, 0.6659], ["Ba", 0.7438, 0.5597, 0.4866], ["O", 0.0403, 0.2168, 0.9623], ["Ba", 0.9645, 0.1796, 0.4855], ["O", 0.0888, 0.2071, 0.882], ["Ta", 0.9081, 0.7469, 0.5611], ["O", 0.2283, 0.6528, 0.6526], ["Ta", 0.8413, 0.9827, 0.8338], ["Ta", 0.3857, 0.9418, 0.8354], ["Ba", 0.4616, 0.7437, 0.7525], ["O", 0.9499, 0.4655, 0.8391], ["O", 0.825, 0.5994, 0.6638], ["O", 0.7677, 0.2469, 0.6312], ["Ta", 0.846, 0.6469, 0.7141], ["O", 0.3509, 0.7757, 0.5364], ["O", 0.064, 0.7579, 0.5822], ["Ba", 0.0242, 0.7755, 0.4506], ["O", 0.6827, 0.4864, 0.9526], ["O", 0.2637, 0.0104, 0.8018], ["Ba", 0.7378, 0.0501, 0.5819], ["O", 0.9514, 0.9926, 0.4309], ["O", 0.5362, 0.0408, 0.4304], ["O", 0.5205, 0.6404, 0.5845], ["O", 0.3873, 0.8451, 0.9855], ["O", 0.7992, 0.7537, 0.4289], ["Ba", 0.2781, 0.7588, 0.9166], ["Ba", 0.4062, 0.5379, 0.8425], ["O", 0.1305, 0.6295, 0.9816], ["Ta", 0.8638, 0.1877, 0.6711], ["O", 0.1323, 0.1403, 0.5357], ["O", 0.3703, 0.449, 0.628], ["O", 0.2287, 0.9941, 0.9548], ["O", 0.3594, 0.7768, 0.8442], ["O", 0.3173, 0.4199, 0.5293], ["Ba", 0.2319, 0.252, 0.6453], ["O", 0.0072, 0.9983, 0.8424], ["Ba", 0.521, 0.2647, 0.4612], ["O", 0.28, 0.4209, 0.7034], ["Ba", 0.0099, 0.0127, 0.9271], ["O", 0.0922, 0.3627, 0.5054], ["O", 0.2391, 0.9965, 0.8731], ["Ba", 0.298, 0.2739, 0.7646], ["O", 0.826, 0.9205, 0.7856], ["Ta", 0.3383, 0.5383, 0.6709], ["O", 0.306, 0.2284, 0.8415], ["O", 0.9785, 0.7488, 0.7173], ["Ba", 0.0774, 0.8934, 0.7707], ["Ba", 0.7647, 0.6805, 0.8088], ["O", 0.6105, 0.1395, 0.9837], ["O", 0.5351, 0.9113, 0.5773], ["Ba", 0.2404, 0.4837, 0.4597], ["Ta", 0.1668, 0.1274, 0.841], ["O", 0.4627, 0.3298, 0.9715], ["O", 0.882, 0.377, 0.9829], ["O", 0.1221, 0.1268, 0.401], ["O", 0.0142, 0.7107, 0.8115], ["Ta", 0.3431, 0.9744, 0.6874], ["O", 0.5506, 0.6605, 0.9784], ["O", 0.5638, 0.5737, 0.7908], ["O", 0.3298, 0.2196, 0.5745], ["O", 0.1545, 0.5825, 0.8774], ["Ba", 0.9078, 0.4381, 0.6126], ["Ba", 0.3478, 0.1638, 0.9191], ["O", 0.2379, 0.7086, 0.4302], ["O", 0.332, 0.5258, 0.956], ["O", 0.7071, 0.7342, 0.7253], ["O", 0.4799, 0.026, 0.8717], ["Ta", 0.193, 0.3032, 0.5455], ["Ba", 0.0178, 0.3993, 0.9122], ["O", 0.1213, 0.3782, 0.5879], ["O", 0.379, 0.8801, 0.4006], ["O", 0.8972, 0.0268, 0.6608]]}, "definitions": "The barrier for holes is the channel's valence edge less the insulator's, and that for electrons is the insulator's conduction edge less the channel's. By our own rule, the glass's valence edge passes over one filled level for every 20 anions, which in oxides usually puts it 0.2 to 0.7 eV under the highest, and with nitrogen can put it further. Its conduction edge passes over up to as many empty levels that are spread over fewer than ten atoms.", "run_times": ["r²SCAN and HSE06 on the channel's crystal in our DFT code (8 atoms): 120 s on 16 vCPUs (Intel Xeon).", "melt, quench and vibrations of the glass with PET-MAD, 6 runs (98 atoms): 1,213 to 2,174 s each on 4 vCPUs (AMD EPYC, Intel Xeon).", "r²SCAN relaxation of the glass in our DFT code, 6 runs (98 atoms): 298 to 1,382 s each on 16 vCPUs (Intel Xeon).", "levels of the glass in our DFT code, once with HSE06 and twice with dielectric-dependent PBE0, 6 runs (98 atoms): 363 to 659 s each on 16 vCPUs (AMD EPYC, Intel Xeon).", "melt and quench of the insulator on the channel with PET-MAD, 10 runs (202 atoms): 482 to 1,589 s each on 16 vCPUs (AMD EPYC, Intel Xeon).", "r²SCAN relaxation of the stack in our DFT code, 10 runs (202 atoms): 162 to 813 s each on 16 vCPUs (AMD EPYC, Intel Xeon)."]}